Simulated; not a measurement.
{"formula": "Sr2Au5Ge3", "space_group": "Ibam", "property": "plasma frequency and Fermi velocity", "method": {"name": "r²SCAN", "program": "The DFT code and BoltzTraP2 26.3.1", "known_error": "In our tests on 28 metals, its plasma frequencies missed the measured ones by 13% in the median and were mostly too high, most of all in the magnets Fe and FeSn, at 1.7 and 2.6 times the measured."}, "notes": ["BoltzTraP2 interpolated the bands from 4426 irreducible k-points. The sums over the Fermi surface are at 300 K, without spin–orbit coupling. The plasma frequency is Drude's, unscreened. All electrons are taken to have one mean free path λ, which isn't calculated. Correlations that make electrons heavier are left out."], "structure": {"cell": {"a": 10.572, "b": 12.826, "c": 6.431}, "sites": [["Sr", "8j", 0.2485, 0.1283, 0], ["Au", "4a", 0, 0, 0.25], ["Au", "8g", 0, 0.2416, 0.25], ["Au", "8j", 0.134, 0.387, 0], ["Ge", "4b", 0.5, 0, 0.25], ["Ge", "8j", 0.129, 0.8759, 0]], "relaxed_in": "r²SCAN", "starting_structure": "a calculated one from the Alexandria database"}, "values": {"plasma_frequency_eV": 3.17, "rms_fermi_velocity_1e5_m_per_s": 5.06, "resistivity_times_mean_free_path_1e-16_ohm_m2": 26.5, "lowest_plasma_frequency_eV": 2.89, "highest_plasma_frequency_eV": 3.58, "resistivity_times_mean_free_path_along_best_axis_1e-16_ohm_m2": 20.4, "resistivity_times_mean_free_path_along_worst_axis_1e-16_ohm_m2": 32.9}, "ground_state": {"method": "r²SCAN", "program": "dft", "energy_above_hull_meV_per_atom": 13, "magnetic_order": "none"}, "notes_on_the_results": {"notes": ["The plasma frequency is 3.58 eV along c, 3.00 along a and 2.89 along b, with a root mean square of 3.17. On their own k-mesh, these sums have 0.33 states per eV and atom at the Fermi level.", "The resistivity times λ is 20.4 × 10⁻¹⁶ Ω m² along c, 29.5 along a and 32.9 along b, with a harmonic mean of 26.5."]}, "run_times": {"this_property": ["r²SCAN single point with band energies, 17 runs (20 atoms, 96 k-points): from 27 s (bands at 38 k-points) to 3.2 min (bands at 738 k-points) on 16 vCPUs (Intel Xeon), summing to 33 min.", "BoltzTraP2, band interpolation and Boltzmann transport, 5 runs (20 atoms): from 2 s (9 bands, 38 irreducible k-points) to 14 s (10 bands, 1,362 irreducible k-points) on 4 vCPUs (AMD EPYC), summing to 29 s.", "BoltzTraP2, band interpolation and Boltzmann transport (20 atoms, 10 bands, 4,426 irreducible k-points): 81 s on 32 vCPUs (AMD EPYC).", "Together these used 9.6 vCPU-hours."]}}